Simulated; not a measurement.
{"formula": "La2P4O13", "space_group": "C222_1", "property": "band gap", "method": {"name": "HSE06, without phonons or spin–orbit coupling, but for the values that name the coupling", "program": "dft"}, "values": {"band_gap_eV": 7.39, "gap_type": "direct", "valence_top_at": "Γ", "conduction_bottom_at": "Γ", "least_direct_gap_eV": 7.39, "band_gap_with_spin_orbit_eV": 7.35}, "structure": {"cell": {"a": 7.354, "b": 17.984, "c": 8.891}, "sites": [["La", "8c", 0.2484, 0.1456, 0.3599], ["P", "8c", 0.2052, 0.065, 0.7353], ["P", "8c", 0.2421, 0.3422, 0.4996], ["O", "4b", 0, 0.9079, 0.25], ["O", "8c", 0.0846, 0.1494, 0.0937], ["O", "8c", 0.0835, 0.3456, 0.6106], ["O", "8c", 0.2103, 0.387, 0.1177], ["O", "8c", 0.2187, 0.4161, 0.3981], ["O", "8c", 0.2175, 0.0169, 0.2866], ["O", "8c", 0.242, 0.276, 0.3972]], "relaxed_in": "r²SCAN", "starting_structure": "a calculated one from the Materials Project"}, "ground_state": {"method": "r²SCAN", "program": "dft", "energy_above_hull_meV_per_atom": 20, "band_gap_eV": 5.74, "magnetic_order": "none"}, "notes_on_the_results": {"notes": ["The gap with spin–orbit coupling is HSE06's, less the 0.04 eV that the coupling takes from the gap in r²SCAN on this structure.", "The remaining notes are on the crystal's structure and ground state.", "Another structure of this formula, one from the Materials Project in space group C2/c, lies 10 meV per atom below the crystal."], "on_the_method": {"known_error": "In our tests on 19 crystals other than halides to which it gave over 6 eV, HSE06 missed the measured gap, mostly an edge of absorption, by 0.65 eV on average, and was usually too narrow."}}, "run_times": {"this_property": ["HSE06 single point with band energies (38 atoms, 3×3×3 k-mesh, bands at 5 k-points): 36 s on 32 vCPUs (Intel Xeon).", "r²SCAN+SOC single point with band energies (38 atoms, 3×3×3 k-mesh, with a search for the band edges over many further k-points): 2.8 min on 16 vCPUs (AMD EPYC).", "Together these used 63 vCPU-minutes.", "Of these, the runs added for a study of the band edges with spin–orbit coupling (methods run: r²SCAN+SOC) used 44 vCPU-minutes.", "A calculation may also rest on runs that weren't added for it."]}}